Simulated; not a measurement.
{"formula": "NbS2Cl2", "space_group": "C2/m", "property": "relaxed structure and ground state", "method": {"name": "r²SCAN+D3", "program": "dft", "in_general": "The crystal is relaxed with density functional theory in a plane-wave PAW code, using r²SCAN+D3, with spin. That is r²SCAN, a meta-GGA functional, with the D3(BJ) correction for dispersion forces. DFT starts from a learned potential's guess (PET-MAD or PET-OMat) where that lies near the starting structure, and from the starting structure too where the guess goes far. A few collinear magnetic orders are tried wherever a moment survives, and the relaxation keeps the starting symmetry unless such an order lowers it. All this is at 0 K, for perfectly ordered crystals, without zero-point energy, spin–orbit coupling or a Hubbard U. D3 adds an attraction between pairs of atoms, whose strength goes by their elements and their numbers of neighbours. It is used with Becke–Johnson damping and without its three-body term. D4 has one, but its pair terms differ too, since they depend on charges and have other fitted numbers. In the binding between layers, chains or molecules, that difference outweighed the triples in about half of 38 crystals that we compared. For some elements the pairs' strength can change abruptly with the number of neighbours, which put steps of up to 75 meV per atom in the energies of their measured crystals as we scaled the cells. Such steps turned up with Cr, Mn, Fe, Co, Ni, Ge, Mo, Tc, Ru, Pd, In, Sn, W, Re, Tl and Pb, though seldom with some of them."}, "values": {"volume_Å3_per_atom": 21.62, "density_g_per_cm3": 3.5, "formation_energy_eV_per_atom": -1.263, "band_gap_eV": 1.66, "least_direct_gap_eV": 1.66, "magnetic_order": "none"}, "structure": {"cell": {"a": 6.256, "b": 11.104, "c": 6.665, "beta": 110.94}, "sites": [["Nb", "4g", 0, 0.129, 0], ["S", "4i", 0.1517, 0, 0.326], ["S", "4i", 0.3449, 0, 0.1416], ["Cl", "8j", 0.2231, 0.2074, 0.7691]], "relaxed_in": "r²SCAN+D3", "starting_structure": "a measured one from the Crystallography Open Database", "before_relaxation": {"space_group": "C2/m", "cell": {"a": 6.278, "b": 11.091, "c": 6.693, "beta": 111.06}, "sites": [["Nb", "4g", 0, 0.1295, 0], ["S", "4i", 0.1468, 0, 0.3242], ["S", "4i", 0.3441, 0, 0.1477], ["Cl", "8j", 0.2214, 0.2077, 0.7653]]}}, "measured": ["Measured at an unlisted temperature: a = 6.278 Å, b = 11.091 Å, c = 6.693 Å and β = 111.06° (Rijnsdorp et al., Journal of Solid State Chemistry 30, 365, 1979; COD 1522781). The relaxed volume is 0.6% smaller. In the measured cell, the relaxed fractional coordinates put every atom within 0.05 Å of its measured place."], "notes_on_the_results": {"notes": ["Relaxed NbS₂Cl₂: space group C2/m, 10 atoms in the primitive cell, 21.62 Å³ per atom, 3.50 g/cm³", "Neighbours: Nb has 4 S (2 at 2.48 and 2 at 2.49 Å), 4 Cl (2 at 2.57 and 2 at 2.60 Å) and 1 Nb at 2.87 Å. S1 has 1 S at 2.01 Å and 2 Nb at 2.49 Å. S2 has 1 S at 2.01 Å and 2 Nb at 2.48 Å. Cl has 2 Nb at 2.57 and 2.60 Å (106° apart).", "The strongest bonds, judged by their lengths, form layers, and the shortest contact between those is S–S at 3.48 Å.", "Formation energy: −1.263 eV per atom, from bcc Nb (space group Im-3m), orthorhombic S₈ (space group Fddd) and Cl₂ molecules.", "Magnetism: no moments survive from a start with parallel spins.", "Band gap (r²SCAN+D3): 1.66 eV, direct, at the zone-boundary point k = (0, 1, 0.5). Here k is in the reciprocal axes of the conventional cell."]}, "run_times": {"this_calculation": ["r²SCAN+D3 single point (10 atoms, 45 k-points, spin-polarised): 11 s on 4 vCPUs (AMD EPYC).", "r²SCAN+D3 relaxation (10 atoms, 45 k-points, 8 steps): 14 s on 4 vCPUs (AMD EPYC).", "r²SCAN+D3 relaxation (10 atoms, 180 k-points, 2 steps): 5 s on 16 vCPUs (AMD EPYC).", "r²SCAN+D3 single point with band energies (10 atoms, 48 k-points, bands at 97 k-points): 5 s on 16 vCPUs (AMD EPYC).", "r²SCAN+D3 single point with band energies, 2 runs (10 atoms, 48 k-points): 14 s (bands at 26 k-points) and 15 s (bands at 28 k-points) on 4 vCPUs (AMD EPYC).", "s-dftd3, D3 dispersion energies at several volumes (10 atoms): 1 s on 4 vCPUs (Intel Xeon).", "Together these used 6.3 vCPU-minutes."]}}